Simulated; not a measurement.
{"formula": "TiIrAl3", "space_group": "Pm-3m", "property": "electric field gradients and quadrupole couplings", "method": {"name": "r²SCAN", "program": "dft", "known_error": "These runs use the DFT code's usual PAW data, as the ground state did."}, "notes": ["The gradients are for atoms at rest. Vzz is the tensor's principal value of largest size. A coupling is the size of eQVzz/h, for the isotope's tabulated quadrupole moment Q (Stone, IAEA, INDC(NDS)-0833, 2021). A site's number counts its element's sites in the structure's order.", "Spin–orbit coupling is left out, which can move the gradients at and beside Ir. In our tests it moved some heavy elements' by next to nothing, and Bi's in Bi₂Se₃ by over half.", "The remaining notes are on the crystal's structure and ground state.", "r²SCAN can give a metal moments that are too large, or that the real one lacks, and can choose the wrong order."], "caution": "Some of these results are doubtful; see the notes after them.", "structure": {"cell": {"a": 6.13}, "sites": [["Ti", "3c", 0, 0.5, 0.5], ["Ir", "3d", 0.5, 0, 0], ["Al", "1b", 0.5, 0.5, 0.5], ["Al", "8g", 0.223, 0.223, 0.223]], "relaxed_in": "r²SCAN", "starting_structure": "a calculated one from the Alexandria database"}, "values": {"sites": {"Ti": {"Vzz_1e21_V_per_m2": 4.68, "asymmetry": 0.34, "isotope": "49Ti", "quadrupole_coupling_size_MHz": 27.9, "highest_NQR_line_MHz": 5.92}, "Ir": {"Vzz_1e21_V_per_m2": -1.58, "asymmetry": 0.55, "Vzz_axis": "at 24° to its shortest bond (to Al)", "isotope": "191Ir", "quadrupole_coupling_size_MHz": 31.1, "highest_NQR_line_MHz": 16.3}, "Al1": {"Vzz_1e21_V_per_m2": -0.23, "asymmetry": 0.0, "isotope": "27Al", "quadrupole_coupling_size_MHz": 0.81, "highest_NQR_line_MHz": 0.243}, "Al2": {"Vzz_1e21_V_per_m2": 3.51, "asymmetry": 0.03, "isotope": "27Al", "quadrupole_coupling_size_MHz": 12.4, "highest_NQR_line_MHz": 3.73}}}, "ground_state": {"method": "r²SCAN", "program": "dft", "energy_above_hull_meV_per_atom": 82, "magnetic_order": "antiferromagnetic"}, "notes_on_the_results": {"notes": ["At Ir, a coarser mesh of k-points changes the gradient by 18%.", "By Löwdin's projections in the DFT code, Ir's d orbitals hold 8.20 electrons, and dxy + dx²−y² − (dxz + dyz)/2 − dz² is −0.03, with z along the axis of Vzz. These counts move charge from anions to cations, so they compare only between sites with like neighbours, and to about 0.03 electron. A positive imbalance makes Vzz more positive, but uneven p orbitals, which aren't counted, often outweigh it.", "The gradient at Ir is less sure than the known error says.", "At Ti, Al1 and Al2, a coarser mesh of k-points may change the gradient by up to a quarter, or by 0.04 × 10²¹ V/m² where it is small.", "The gradients are those of the magnetic state, whose order, uneven filling of the orbitals or slight distortion can give a site a gradient or an asymmetry that the structure's symmetry forbids. Where it makes a site's atoms differ, the largest is given. Vzz runs from +3.15 to +3.51 at Al2. An NQR line leaves out the hyperfine field of that order, which would split it.", "The remaining notes are on the crystal's structure and ground state.", "In its magnetic order, a distortion strains the crystal by up to 0.6% and shifts atoms by up to 0.06 Å, which is averaged out in the structure that is given."]}, "run_times": {"this_property": ["r²SCAN single point with electric field gradients (30 atoms, 6×6×6 k-mesh, spin-polarised): 4.5 min on 4 vCPUs (Intel Xeon).", "r²SCAN single point with electric field gradients on a coarser k-mesh as a check (30 atoms, 5×5×5 k-mesh, spin-polarised): 4.7 min on 4 vCPUs (Intel Xeon).", "r²SCAN single point (30 atoms, 6×6×6 k-mesh, spin-polarised): 30 s on 16 vCPUs (AMD EPYC).", "Together these used 45 vCPU-minutes."]}}